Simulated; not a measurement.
{"series": "H on N's site in AlN, at each charge, as a scatterer of heat", "what_changes": "the charge", "about": "These values are gathered from the members' own records, and the series may have further members that aren't given here. A pair of members is compared in the methods that have both. The methods disagree on it if two put it in opposite orders, each by more than any stated margin, and it's otherwise too close to tell if one is within that margin. Signs are counted likewise. A percentage is null where the mean size is within the margin. Agreement between methods doesn't show that they're right.", "quantities": [{"quantity": "the thermal resistivity that 1e20 defects per cm³ add at 300 K, in m K/kW", "methods_and_checks": ["Each value is from VASP's force constants in that method, our T-matrix for one defect, and phono3py's Boltzmann equation, with our own sum over the three lowest branches. HSE06 and PBEsol take part of their force constants from r²SCAN, so the three aren't independent. Scattering by free carriers is left out, and for dopants that give them the measured added resistivity is typically four times r²SCAN's. For other impurities r²SCAN's is typically off by a factor of 1.6, either way. Both missed our pass mark of 1.5. Defects nearly always lower the conductivity, so the tally of signs says little here."], "members": [{"member": "a charge of +2", "r²SCAN": 3.35, "HSE06": 3.4, "PBEsol": 3.76}, {"member": "a charge of 0", "note": "In r²SCAN the guest has moved 1.7 Å off the site of the N that it replaces, so it isn't a plain substitution, and is more like an interstitial beside a vacancy.", "r²SCAN": 4.76, "HSE06": 4.86, "PBEsol": 4.99}, {"member": "a charge of −1", "note": "It's rough in HSE06, for a reason that its own record gives. In r²SCAN the guest has moved 1.4 Å off the site of the N that it replaces, so it isn't a plain substitution, and is more like an interstitial beside a vacancy.", "r²SCAN": 7.02, "HSE06": 7.15, "PBEsol": 6.91}, {"member": "a charge of −2", "note": "In r²SCAN the guest has moved 1.3 Å off the site of the N that it replaces, so it isn't a plain substitution, and is more like an interstitial beside a vacancy.", "r²SCAN": 4.29}], "agreement": {"all methods": {"on_each_member's_sign": {"agree": 3, "disagree": 0}, "on_each_pair's_order": {"agree": 3, "disagree": 0}}, "HSE06 against r²SCAN": {"on_each_member's_sign": {"agree": 3, "disagree": 0}, "on_each_pair's_order": {"agree": 3, "disagree": 0}, "mean_difference": 0.0933, "mean_absolute_difference_as_percent_of_the_mean_size": 1.9, "mean_absolute_difference_in_changes_between_members_as_percent_of_their_mean_size": 2.2}, "PBEsol against r²SCAN": {"on_each_member's_sign": {"agree": 3, "disagree": 0}, "on_each_pair's_order": {"agree": 3, "disagree": 0}, "mean_difference": 0.177, "mean_absolute_difference_as_percent_of_the_mean_size": 5.0, "mean_absolute_difference_in_changes_between_members_as_percent_of_their_mean_size": 14.2}}}, {"quantity": "the fall in the conductivity, as a mean over directions, at 300 K with 1e20 defects per cm³, in per cent", "methods_and_checks": ["Each value is from VASP's force constants in that method, our T-matrix for one defect, and phono3py's Boltzmann equation, with our own sum over the three lowest branches. HSE06 and PBEsol take part of their force constants from r²SCAN, so the three aren't independent. Scattering by free carriers is left out, and for dopants that give them the measured added resistivity is typically four times r²SCAN's. For other impurities r²SCAN's is typically off by a factor of 1.6, either way. Both missed our pass mark of 1.5. Defects nearly always lower the conductivity, so the tally of signs says little here."], "members": [{"member": "a charge of +2", "r²SCAN": 53.2, "HSE06": 53.2, "PBEsol": 53.7}, {"member": "a charge of 0", "note": "In r²SCAN the guest has moved 1.7 Å off the site of the N that it replaces, so it isn't a plain substitution, and is more like an interstitial beside a vacancy.", "r²SCAN": 61.7, "HSE06": 61.9, "PBEsol": 60.6}, {"member": "a charge of −1", "note": "It's rough in HSE06, for a reason that its own record gives. In r²SCAN the guest has moved 1.4 Å off the site of the N that it replaces, so it isn't a plain substitution, and is more like an interstitial beside a vacancy.", "r²SCAN": 70.4, "HSE06": 70.5, "PBEsol": 68.1}, {"member": "a charge of −2", "note": "In r²SCAN the guest has moved 1.3 Å off the site of the N that it replaces, so it isn't a plain substitution, and is more like an interstitial beside a vacancy.", "r²SCAN": 59.2}], "agreement": {"margin": 1.0, "all methods": {"on_each_member's_sign": {"agree": 3, "disagree": 0}, "on_each_pair's_order": {"agree": 3, "disagree": 0}}, "HSE06 against r²SCAN": {"on_each_member's_sign": {"agree": 3, "disagree": 0}, "on_each_pair's_order": {"agree": 3, "disagree": 0}, "mean_difference": 0.1, "mean_absolute_difference_as_percent_of_the_mean_size": 0.2, "mean_absolute_difference_in_changes_between_members_as_percent_of_their_mean_size": 1.2}, "PBEsol against r²SCAN": {"on_each_member's_sign": {"agree": 3, "disagree": 0}, "on_each_pair's_order": {"agree": 3, "disagree": 0}, "mean_difference": -0.967, "mean_absolute_difference_as_percent_of_the_mean_size": 2.1, "mean_absolute_difference_in_changes_between_members_as_percent_of_their_mean_size": 16.3}}}, {"quantity": "the guest's mean stiffness against being moved alone, as a change in per cent from that of the atom that it replaces", "methods_and_checks": ["Each value is from VASP's force constants in that method, our T-matrix for one defect, and phono3py's Boltzmann equation, with our own sum over the three lowest branches. HSE06 and PBEsol take part of their force constants from r²SCAN, so the three aren't independent. Scattering by free carriers is left out, and for dopants that give them the measured added resistivity is typically four times r²SCAN's. For other impurities r²SCAN's is typically off by a factor of 1.6, either way. Both missed our pass mark of 1.5."], "members": [{"member": "a charge of +2", "r²SCAN": -86.0, "HSE06": -86.0, "PBEsol": -87.0}, {"member": "a charge of 0", "note": "In r²SCAN the guest has moved 1.7 Å off the site of the N that it replaces, so it isn't a plain substitution, and is more like an interstitial beside a vacancy.", "r²SCAN": -61.0, "HSE06": -61.0, "PBEsol": -62.0}, {"member": "a charge of −1", "note": "It's rough in HSE06, for a reason that its own record gives. In r²SCAN the guest has moved 1.4 Å off the site of the N that it replaces, so it isn't a plain substitution, and is more like an interstitial beside a vacancy.", "r²SCAN": -75.0, "HSE06": -76.0, "PBEsol": -76.0}, {"member": "a charge of −2", "note": "In r²SCAN the guest has moved 1.3 Å off the site of the N that it replaces, so it isn't a plain substitution, and is more like an interstitial beside a vacancy.", "r²SCAN": -74.0}], "agreement": {"margin": 2.0, "all methods": {"on_each_member's_sign": {"agree": 3, "disagree": 0}, "on_each_pair's_order": {"agree": 3, "disagree": 0}}, "HSE06 against r²SCAN": {"on_each_member's_sign": {"agree": 3, "disagree": 0}, "on_each_pair's_order": {"agree": 3, "disagree": 0}, "mean_difference": -0.333, "mean_absolute_difference_as_percent_of_the_mean_size": 0.5, "mean_absolute_difference_in_changes_between_members_as_percent_of_their_mean_size": 4.0}, "PBEsol against r²SCAN": {"on_each_member's_sign": {"agree": 3, "disagree": 0}, "on_each_pair's_order": {"agree": 3, "disagree": 0}, "mean_difference": -1.0, "mean_absolute_difference_as_percent_of_the_mean_size": 1.4, "mean_absolute_difference_in_changes_between_members_as_percent_of_their_mean_size": 0.0}}}]}